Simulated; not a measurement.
{"formula": "C4H5DyN2O7S", "space_group": "P2_1/c", "property": "relaxed structure and formation energy", "method": {"name": "r²SCAN+rVV10", "program": "our DFT code", "known_error": "On molecular and organic crystals with hydrogen in our tests, none with a Hubbard U, it put 14 formation energies 0.1 eV per atom below their measured enthalpies, and made volumes 5% too small, on average. Its competing phases and elements may have used any of our builds. Put on one zero, their energies agreed within 0.13 meV per atom in nine of ten, but about one magnetic run in fifty ended in another state."}, "notes": ["The hull is built from a list of measured and predicted phases of these elements, in the same method. Most of those were relaxed by a learned potential and then loosely by DFT, which in a few left the potential's cell as it was.", "The formation energy leaves out zero-point energy, which matters with so much hydrogen, and in our tests those of compounds rich in N–H bonds lay 0.06 to 0.19 eV per atom below their measured enthalpies.", "An organic compound can lie far above the hull and still keep, since its bonds change only over high barriers.", "The groups are judged by their atoms' distances, and leave out bonds to metals.", "A label such as C1 counts that element's sites, in the structure's order.", "Our list of phases has no other structure of this formula, so none was compared.", "Dy is calculated as trivalent, with its 4f electrons held in the core, so their moment and levels are left out. Its PAW file is pslibrary's, regenerated with an added f projector that was set by agreement with VASP.", "Holding 4f in the core leaves false steps in formation energy from one lanthanide to the next. In our tests against measurement, and relative to La₂O₃, the sesquioxides in plain r²SCAN are bound too weakly by 0.4 eV for each Pr, 0.25 for Nd and 0.1 for Sm, and too strongly by up to 0.1 for Tb to Er and 0.2 for Tm. Gd's and Lu's, with 4f in the valence, are 0.15 and 0.2 too weak on that scale. The steps are smaller in alloys. The energy above the hull mostly cancels these steps. A frozen 4f shell overstates the lanthanides' contraction. In our r²SCAN tests against measured cells, insulators' volumes were typically 2% too large with Pr or Nd and 1 to 2% too small with Dy to Tm, against 0.5% too large with Y, La or Lu.", "The gap in r²SCAN+rVV10 is usually too narrow, but the 4f levels that are left out, above all Pr's and Tb's, can really lie inside a wide gap, and make the real one narrower still."], "structure": {"cell": {"a": 11.055, "b": 6.403, "c": 11.995, "beta": 107.7}, "sites": [["Dy", "4e", 0.1599, 0.1362, 0.1057], ["C", "4e", 0.2742, 0.2239, 0.891], ["C", "4e", 0.3889, 0.2344, 0.9918], ["C", "4e", 0.485, 0.7379, 0.9976], ["C", "4e", 0.4891, 0.2288, 0.1763], ["O", "4e", 0.0424, 0.0215, 0.2245], ["O", "4e", 0.0502, 0.6795, 0.5099], ["O", "4e", 0.133, 0.0103, 0.6004], ["O", "4e", 0.1754, 0.1563, 0.9128], ["O", "4e", 0.1991, 0.6227, 0.9389], ["O", "4e", 0.2623, 0.6967, 0.627], ["O", "4e", 0.2791, 0.2188, 0.2923], ["N", "4e", 0.3746, 0.2135, 0.1012], ["N", "4e", 0.4238, 0.7434, 0.8805], ["H", "4e", 0.0359, 0.0585, 0.8102], ["H", "4e", 0.0823, 0.5267, 0.8045], ["H", "4e", 0.3291, 0.7236, 0.8437], ["H", "4e", 0.4327, 0.7189, 0.0593], ["H", "4e", 0.4875, 0.722, 0.2302], ["S", "4e", 0.1628, 0.6765, 0.0423]], "relaxed_in": "r²SCAN+rVV10", "before_relaxation": {"source": "a measured one from the Crystallography Open Database", "space_group": "P2_1/c", "cell": {"a": 11.157, "b": 6.479, "c": 12.087, "beta": 107.81}, "sites": [["Dy", "4e", 0.1602, 0.1408, 0.1056], ["C", "4e", 0.2735, 0.2235, 0.8907], ["C", "4e", 0.3884, 0.2348, 0.9923], ["C", "4e", 0.4872, 0.7401, 0.9985], ["C", "4e", 0.4893, 0.2298, 0.1743], ["O", "4e", 0.0424, 0.027, 0.2244], ["O", "4e", 0.0506, 0.6813, 0.5101], ["O", "4e", 0.1338, 0.0041, 0.6023], ["O", "4e", 0.1761, 0.1599, 0.9131], ["O", "4e", 0.1994, 0.6254, 0.9432], ["O", "4e", 0.26, 0.6923, 0.6281], ["O", "4e", 0.2792, 0.2213, 0.2935], ["N", "4e", 0.3743, 0.2152, 0.1007], ["N", "4e", 0.4255, 0.7445, 0.8832], ["H", "4e", 0.0201, 0.0374, 0.8156], ["H", "4e", 0.072, 0.5318, 0.7889], ["H", "4e", 0.3455, 0.7329, 0.8519], ["H", "4e", 0.4524, 0.7236, 0.0587], ["H", "4e", 0.4912, 0.7232, 0.2453], ["S", "4e", 0.1627, 0.6791, 0.0444]]}}, "values": {"formation_energy_eV_per_atom": -1.21, "energy_above_hull_meV_per_atom": 92, "band_gap_eV": 3.96, "gap_is_direct": true, "least_direct_gap_eV": 3.96, "density_g_per_cm3": 3.18, "volume_Å3_per_atom": 10.11, "magnetic_order_without_4f_moments": "none", "covalent_groups_of_non_metals_per_formula_unit": {"C4H3N2O2": 1, "H2O": 1, "SO4": 1}, "dimensions_of_bonding": 2, "is_polar": false, "nearest_neighbours_Å": {"O–H": 0.98, "N–H": 1.01, "C–H": 1.07, "C–O": 1.26, "C–N": 1.32, "C–C": 1.37, "O–S": 1.46, "Dy–O": 2.28}, "neighbours": {"Dy": "7 O at 2.28 to 2.46 Å and 1 N at 2.44 Å", "C1": "2 O at 1.26 and 1.27 Å (125° apart) and 1 C at 1.46 Å", "C2": "2 C at 1.37 and 1.46 Å and 1 N at 1.38 Å", "C3": "1 H at 1.07 Å, 1 N at 1.36 Å and 1 C at 1.37 Å (N–C–C 105°)", "C4": "1 H at 1.07 Å and 2 N at 1.32 and 1.35 Å (N–C–N 110°)", "O1": "2 H at 0.98 Å (109° apart) and 1 Dy at 2.32 Å", "O2": "1 S at 1.50 Å and 2 Dy at 2.33 and 2.46 Å", "O3 and O6": "1 S at 1.47 to 1.49 Å and 1 Dy at 2.28 to 2.39 Å", "O4 and O7": "1 C at 1.26 to 1.27 Å and 1 Dy at 2.29 to 2.37 Å", "O5": "1 S at 1.46 Å", "N1": "2 C at 1.32 and 1.38 Å (106° apart) and 1 Dy at 2.44 Å", "N2": "1 H at 1.01 Å and 2 C at 1.35 and 1.36 Å (C–N–C 108°)", "H1 and H2": "1 O at 0.98 Å, facing 1 O at 1.77 to 1.84 Å (O–H···O 161 to 163°)", "H3": "1 N at 1.01 Å, facing 1 O at 2.19 Å (N–H···O 124°)", "H4 and H5": "1 C at 1.07 Å", "S": "4 O at 1.46 to 1.50 Å"}, "lowest_mixture_of_other_formulas": [{"formula": "(NH4)2SO4", "space_group": "Pna2_1", "share_of_atoms": 0.469, "formation_energy_eV_per_atom": -0.92, "structure_is_from": "the Materials Project"}, {"formula": "Dy2(CO3)3", "space_group": "I2_13", "share_of_atoms": 0.35, "formation_energy_eV_per_atom": -2.484, "structure_is_by_analogy": true}, {"formula": "C", "share_of_atoms": 0.125}, {"formula": "N2", "space_group": "P4_2/mnm", "share_of_atoms": 0.037, "formation_energy_eV_per_atom": -0.047, "structure_is_from": "the Materials Project"}, {"formula": "S", "share_of_atoms": 0.019}], "energy_above_that_mixture_meV_per_atom": 92}, "measured": ["Measured at an unlisted temperature: a = 11.157 Å, b = 6.479 Å, c = 12.087 Å and β = 107.81° (Sun and Yang, Dalton Transactions, 2007; COD 7005850). The relaxed volume is 2.8% smaller. In the measured cell, the relaxed fractional coordinates put every atom but H within 0.06 Å of its measured place, and every H within 0.25 Å. A measured place of H is often rough, above all where it was found with X-rays, which hardly see H and put it too near the atom that it is bonded to.", "Measured: volume 10.40 Å³/atom (293 K, diffraction)."], "notes_on_the_results": {"notes": ["DFT reaches this structure both by itself and after a learned potential has taken the relaxation's first steps. No distortion of lower symmetry was looked for, except any that an order of spins or orbitals brings, so the crystal may be unstable against one.", "Through its 7 O and 1 N, Dy shares edges with 1 Dy and 1 S, and corners with 2 S. Through its 4 O, S shares an edge with 1 Dy, and corners with 2 Dy. That count leaves out C.", "The strongest bonds, judged by their lengths, form layers, and the shortest contact between those is O–H at 2.19 Å. Between atoms other than H it is O–N at 2.88 Å.", "The formation energy is relative to hcp Dy (taken without spin, though weak 5d moments would lower that metal by about 20 meV per atom in r²SCAN with 4f frozen), graphite, O₂ molecules, N₂ molecules, H₂ molecules and orthorhombic S₈.", "The relaxed crystal is itself among the listed phases, and the Materials Project or the COD lists a sample in its space group.", "No moments survive from a start with parallel spins.", "The band gap is direct, at Γ. The valence bands are as high at the zone-boundary point k = (0.5, 0, 0), to within 0.01 eV. Here k is in the reciprocal axes of the conventional cell."]}, "run_times": {"relaxation_and_ground_state": ["The learned potential PET-OMat, first guess at the structure, which DFT may not use (80 atoms): 32 s on 4 vCPUs (AMD EPYC).", "Our DFT code, r²SCAN+rVV10 single point, 2 runs (80 atoms, 12 k-points, spin-polarised): 17 to 23 s each on 16 vCPUs (AMD EPYC).", "Our DFT code, r²SCAN+rVV10 relaxation, 4 runs (80 atoms): from 22 s (12 k-points, 4 steps) to 48 s (12 k-points, 12 steps) on 16 vCPUs (AMD EPYC), summing to 2.1 min.", "Our DFT code, r²SCAN+rVV10 single point with band energies, 3 runs (80 atoms, 12 k-points): from 15 s (bands at 10 k-points) to 34 s (bands at 47 k-points) on 16 vCPUs (AMD EPYC), summing to 69 s.", "Together these used 65 vCPU-minutes."]}}